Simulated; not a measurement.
{"formula": "Ho3ReO7", "space_group": "C222_1", "property": "band gap and magnetic moments under pressure", "method": {"name": "r²SCAN, from cells of slightly less and more volume with the shape and atoms relaxed, at 0 K", "program": "our DFT code", "known_error": "In our tests of r²SCAN on nine mostly stiff crystals without moments, the gap's dE/d ln V was on average 1.0 eV from the measured one and its dE/dP 7 meV per GPa, though a soft crystal's error per GPa can be many times that, and those tests say nothing of a magnet's slopes; none of those tests used our PAW files with 4f in the core."}, "notes": ["The values leave out spin–orbit coupling.", "The remaining notes are on the crystal's structure and ground state.", "Ho is calculated as trivalent, with its 4f electrons held in the core, so their moment and levels are left out. Its PAW file is pslibrary's, regenerated with an added f projector that was set by agreement with VASP.", "r²SCAN can choose the wrong magnetic order, or give one to a crystal that really has none."], "caution": "Some of these results are doubtful; see the notes after them.", "structure": {"cell": {"a": 7.448, "b": 10.408, "c": 7.343}, "sites": [["Ho", "4a", 0.04, 0, 0], ["Ho", "8c", 0.2315, 0.2679, 0.7575], ["Re", "4a", 0.5023, 0, 0], ["O", "4b", 0, 0.1303, 0.25], ["O", "4b", 0, 0.5754, 0.25], ["O", "4b", 0, 0.8634, 0.25], ["O", "8c", 0.1749, 0.3698, 0.0392], ["O", "8c", 0.2041, 0.3777, 0.4761]], "relaxed_in": "r²SCAN", "starting_structure": "a calculated one from the Materials Project"}, "values": {"gap_slope_with_pressure_meV_per_GPa": null, "gap_slope_with_log_volume_eV": null, "least_direct_gap_slope_with_log_volume_eV": null, "log_moment_slope_with_log_volume": 0.14, "hydrostatic_bulk_modulus_GPa": 158}, "ground_state": {"method": "r²SCAN", "program": "our DFT code", "energy_above_hull_meV_per_atom": 27, "band_gap_eV": 0.58, "magnetic_order_without_4f_moments": "antiferromagnetic"}, "notes_on_the_results": {"notes": ["With 2% less and more volume (steps of 0.02 in ln V), and the shape and atoms relaxed, in the same magnetic order, the pressure changes by +3.26 and −3.07 GPa, which is a bulk modulus of 158 GPa. Each 1% of volume changes a by 0.53%, b by 0.26% and c by 0.21%.", "The r²SCAN gap changes by −69 meV when squeezed and by +58 meV when stretched. Those make no single slope. The squeezed side alone gives a dE/d ln V of 3.45 eV and the stretched side 2.90, and neither counts as a result.", "The least direct gap changes by −72 meV when squeezed and by +61 meV when stretched. Those make no single slope. The squeezed side alone gives a dE/d ln V of 3.61 eV and the stretched side 3.04, and neither counts as a result.", "The integral of the spin density's size, which is 0.17 μB per atom, changes by −0.30% when squeezed and by +0.26% when stretched, so d ln m/d ln V is 0.14.", "The remaining notes are on the crystal's structure and ground state.", "Without a U, the gap in r²SCAN of a compound with moments on an open d shell can be several times too narrow.", "The ground state leaves out spin–orbit coupling, which is strong on Re, and can change or remove the moments, and with them the order and any gap."]}, "run_times": {"this_property": ["Our DFT code, r²SCAN relaxation in a fixed cell, 6 runs (22 atoms, 128 k-points, spin-polarised): from 50 s (2 steps) to 4.5 min (5 steps) on 16 vCPUs (AMD EPYC), summing to 11 min.", "Our DFT code, r²SCAN single point with band energies, 3 runs (22 atoms, 128 k-points, bands at 42 k-points, spin-polarised): 27 to 36 s each on 16 vCPUs (AMD EPYC), summing to 99 s.", "Together these used 3.3 vCPU-hours."]}}